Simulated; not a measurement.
{"formula": "Y3Mg2Pd3In", "space_group": "Amm2", "property": "optical response and colour of a metal", "method": {"name": "r²SCAN", "program": "dft", "known_error": "In our tests on 21 metals, its reflectance near 633 nm missed the measured one by 4 percentage points in the median, but by 19 to 28 in copper, TiN and AuAl₂, and in an earlier test by 38 in VN."}, "notes": ["The spectrum is that of independent particles, without local fields or spin–orbit coupling. The free electrons' damping isn't calculated, but taken as 0.1 eV. The transitions between bands are smeared by 0.1 eV, and their lifetimes, which would smooth peaks and dips, are left out.", "A reflectance is a flat surface's at normal incidence, and the colour is that of its mirror reflection in daylight. They and ε are means over polarisations. The film is free-standing and has that mean ε, and the sunlight is AM1.5G. The sphere is far smaller than the wavelength, and a value for a range is a mean over photon energy. The dip is the lowest clear local minimum from 390 to 750 nm, and its place is only rough.", "The lowest plasmon is taken as the first energy at which ε₁ rises through zero with an ε₂ under 2, or under 5 if that zero is sharp. The strongest peak of energy loss can lie far higher. Over 8 eV ε₁ often grazes zero, so the plasmon can be many eV wide, and another zero could have counted. Its energy hasn't been tested against measurement."], "values": {"unscreened_plasma_energy_of_free_electrons_eV": 3.46, "least_unscreened_plasma_energy_over_polarisations_eV": 2.48, "polarisation_of_plasmon_and_onset": "along a", "lowest_plasmon_eV": 11.69, "interband_onset_eV": null, "reflectance_percent": {"450 nm": 49, "550 nm": 54, "633 nm": 54, "650 nm": 54}, "permittivity_at_633_nm": {"ε1": -3.5, "ε2": 16}, "dip_in_reflectance": {"wavelength_nm": 400, "reflectance_percent": 40}, "interband_ε2": {"0.5 eV": 94, "0.75 eV": 53, "1 eV": 35, "1.25 eV": 22, "1.5 eV": 15, "2 eV": 15, "3 eV": 8.4, "5 eV": 5.9}, "plasmonic_quality_−ε1/ε2_at_633_nm": 0.22, "colour_CIELAB": {"L*": 78, "a*": -1, "b*": 6, "C*": 6}, "sunlight_absorbed_by_an_opaque_piece_percent": 38, "daylight_through_a_10_nm_film_percent": 32, "width_of_hyperbolic_range_eV": 0.0, "absorption_of_a_small_sphere_in_water_um2_per_um3": {"400 to 700 nm": 24, "700 to 1350 nm": 6.6}, "mean_interband_ε2_from_800_to_2500_nm": 39}, "structure": {"cell": {"a": 3.989, "b": 13.007, "c": 7.531}, "sites": [["Y", "2a", 0, 0, 0], ["Y", "4d", 0, 0.2022, 0.3715], ["Mg", "4e", 0.5, 0.123, 0.7033], ["Pd", "2a", 0, 0, 0.5942], ["Pd", "4e", 0.5, 0.1677, 0.0777], ["In", "2b", 0.5, 0, 0.3356]], "relaxed_in": "r²SCAN", "starting_structure": "a guess, made by putting other elements into another crystal's structure, and relaxing or resizing it with learned potentials"}, "ground_state": {"method": "r²SCAN", "program": "dft", "energy_above_hull_meV_per_atom": 0, "magnetic_order": "none"}, "notes_on_the_results": {"notes": ["The free electrons' plasma energy is 3.46 eV (4.8 along a, 2.7 along b and 2.5 along c). The plasmon is given for light polarised along a, where the crystal conducts best. That polarisation's ε₁ first rises through zero at 2.92 eV, but with an ε₂ of 9.9 that is too damped to count as a plasmon. The lowest zero that is sharp, or has little loss, is the plasmon at 11.69 eV.", "Up to 8 eV, the mean ε₂ of the transitions between bands has a local peak of 11 at 3.4 eV. For light polarised along a, the ε₂ of the transitions between bands is already over 1 at 0.3 eV, the lowest energy that is looked at, so no onset is given. A clear window, in which it stays under 1 just above the plasmon, is looked for only where the plasmon lies under 5 eV.", "At 633 nm, depending on the polarisation, it reflects 53% along a, 54% along b and 56% along c, a contrast of 3 points.", "Between 0.5 and 5 eV, a small sphere of it in water absorbs with its most prominent peak at 2.88 eV, where its cross-section for each volume is 35 μm² per μm³ and ε is −2.8 + 7.4i for the polarisation that absorbs most. By 5 eV that cross-section has risen further, to 83. The sphere's plasmon needs ε₁ near −3.5 and a small ε₂.", "From 2.92 eV to 3.34 eV, ε₁ is negative for one polarisation and positive for another. But to count as hyperbolic it has to be larger in size than ε₂ in both, and no such range is 0.05 eV wide. Within that stretch it comes nearest at 3.24 eV, where ε is 0.18 + 11i along a, 1.2 + 10i along b and −1.2 + 10i along c."]}, "run_times": {"this_property": ["r²SCAN single point with independent-particle optics (9 atoms, 324 k-points, 149 bands, k·p interpolation between the k-points): 2.8 min on 4 vCPUs (AMD EPYC)."]}}